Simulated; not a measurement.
{"formula": "Mg5SeS4", "space_group": "I4/mmm", "property": "point defect", "of": {"defect": "interstitial Mg"}, "method": {"name": "HSE06 supercell at one k-point, with the atoms held where r²SCAN left them after a search in PBEsol, and corrected for its size", "program": "VASP 6.6.1, with our DFT code for the band gap and the permittivities, and pydefect 0.10.1 for the correction", "known_error": "This sort of defect wasn't checked systematically, but donors' levels deeper than 0.1 eV were 0.3 eV from measured ones on average, and anion vacancies' 0.5 eV."}, "notes": ["Charges from +2 to 0 were calculated, in a supercell of 90 atoms whose images lie 11.2 Å apart. There, at one mean-value k-point, away from Γ, VASP relaxed eight defect structures with PBEsol, and then, with r²SCAN, the best at each charge that the defect held. A relaxation stops, often at its first step in the second functional, once it is predicted to gain under 4 meV more in the first or 8 meV in the second, and that gain is counted. One that runs out of steps may have up to 50 meV left. The size correction (after Kumagai and Oba) uses a static permittivity of 15.5 to 15.9 by axis.", "Only its likeliest places were calculated, so a lower one may have been missed. Only the nearest neighbours are listed, so longer bonds may be left out.", "The remaining notes are on the crystal's structure and ground state.", "The gap in r²SCAN is typically 20 to 30% too narrow, by our tests."], "caution": "Some of these results are doubtful; see the notes after them.", "values": {"host_band_gap_eV": 3.51, "stable_charges": [2, 1, 0], "further_charges_may_be_stable": true, "transition_levels": [{"charges": "+2/+1", "above_valence_band_eV": 2.95, "below_conduction_band_eV": 0.56}, {"charges": "+1/0", "above_valence_band_eV": null, "below_conduction_band_eV": null}]}, "structure": {"cell": {"a": 3.722, "c": 26.274}, "sites": [["Mg", "2a", 0, 0, 0], ["Mg", "4e", 0, 0, 0.2003], ["Mg", "4e", 0, 0, 0.3964], ["Se", "2b", 0, 0, 0.5], ["S", "4e", 0, 0, 0.1018], ["S", "4e", 0, 0, 0.2989]], "relaxed_in": "r²SCAN", "starting_structure": "a calculated one from the Alexandria database"}, "ground_state": {"method": "r²SCAN", "program": "our DFT code", "energy_above_hull_meV_per_atom": 13, "magnetic_order": "none"}, "notes_on_the_results": {"notes": ["VASP then ran HSE06 on three of the defect's structures and on the perfect cell, with the atoms held. Those are the states that were stable in r²SCAN or might become so, and the hybrid hasn't tested any other charge. The valence-band top is the perfect cell's highest level, moved by r²SCAN's step from its k-point to the true top, and the gap of 3.5 eV is HSE06's by our DFT code.", "As the Fermi level rises through the gap, the defect's charge goes from +2 to +1, then 0. (+2/+1) lies 2.95 eV above the valence-band top and 0.56 eV below the conduction-band bottom. (+1/0) isn't settled: at a charge of 0, a further electron may well be held like the one before it, but this method can't show by how much. It isn't known whether the defect can turn negative.", "Counting from the valence-band top, the study from r²SCAN's energies, in the same gap, has (+2/+1) at 2.68 eV; (+1/0) not settled. That study's energy at a charge of +1 isn't plain r²SCAN's, whose self-interaction tends to spread a carrier. The trapped electron's energy is taken from its orbital, as calculated in the same structure without that carrier. Not all of that study's levels are settled.", "At a charge of +2, it has 2 S at 2.29 Å, 2 Se at 2.41 Å and 2 Mg at 2.75 Å. At a charge of +1, with one unpaired electron and 55% of the atoms' spin on two Mg, it has 2 S at 2.34 Å, 2 Se at 2.46 to 2.72 Å and 2 Mg at 2.59 to 2.82 Å, and one Mg atom has moved 0.8 Å away from it.", "With self-interaction taken out, the study in r²SCAN traps an electron 0.84 eV from the conduction-band bottom, at a charge of +1. Methods can differ by half an eV or more on such a carrier, even on one structure.", "HSE06 often makes so wide a gap too narrow, by a few tenths of an eV or, in the widest, by over 2 eV, so levels may lie further from one edge or both than is given, and one just inside the true gap may be missed."]}, "run_times": {"this_property": ["Our DFT code, r²SCAN single point (10 atoms, 49 k-points): 6 s on 4 vCPUs (AMD EPYC).", "Our DFT code, HSE06 single point with band energies (10 atoms, 25 k-points, bands at 4 k-points): 22 s on 16 vCPUs (AMD EPYC).", "Our DFT code, r²SCAN single point with band energies (10 atoms, 144 k-points, bands at 4 k-points): 6 s on 4 vCPUs (AMD EPYC).", "Our DFT code, r²SCAN DFPT Γ-point phonons, permittivity and Born charges with their ground state (10 atoms, 49 k-points, further k-points of its own for the field's response): 23 s on 16 vCPUs (Intel Xeon).", "pydefect, finite-size charge corrections, 15 runs: 2 to 8 s each on 4 vCPUs (AMD EPYC), summing to 52 s.", "Its runs, timed or not, include those on the perfect crystal, and the semilocal search for the defect's structures."]}}